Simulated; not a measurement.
{"material": "amorphous Si₇₉C₂₁ at 2.414 g/cm³", "family": "covalent amorphous films", "design": {"base": "Si", "second": "C", "second_percent": 21, "third": null, "third_percent": 0, "fourth": null, "fourth_percent": 0, "packing": 100}, "nominal_atomic_percent": {"C": 21.0, "Si": 79.0}, "method": "One cell of this glass, which learned potentials quenched from the melt and DFT then relaxed. One cell's values scatter about the glass's. Springs hindered gas molecules from forming while it was hot, and where there is Si they also hinder any O from bonding to C or H. The density is an input. So fast a quench leaves far more dangling bonds than a real film has, and the composition may really crystallise or unmix. VASP then calculated the cells in r²SCAN+rVV10 at one k-point, without spin. A learned potential proposes how the ions follow a strain or a field, and directions in which it slides are pinned. That can leave one cell's modulus a fifth too high. The moduli are Voigt's averages, an upper bound. Neighbours are counted within 0.4 Å of the sum of their covalent radii but not across four-membered rings, and their means are over the atoms other than hydrogen. The mean bond length averages each kind of bond's median, and leaves out bonds to hydrogen. The formation energy is from the elements' crystals and molecules, with no correction. The electrons' responses are plain r²SCAN's. The spectrum is of independent electrons on a finer mesh, with the empty bands raised by HSE06's shift. The index is at 633 nm, from ε∞ in a finite field, with that spectrum's dispersion.", "check_against_measurements": {"summary": "Against measurements on deposited films, at their measured densities, this method's mean error, and its root-mean-square error in a change, were: Young's modulus 15% high and 31% (9 cases, and 4 with no value); index 31% high and 76% (10 cases, and 7 with no value); dielectric constant κ 4% low and 23% (13 cases, and 1 with no value). Over amorphous materials of all sorts, they were 1% high and 2% for 50 bond lengths, and 1% high and 13% for 53 coordination numbers. The index did no better than predicting no change. No formation energy or thermal conductivity was compared.", "properties": {"Young's modulus": {"bar": "missed, with an error in a change of 31%, against a bar of 22% and 143% for predicting no change", "least_change_taken_as_resolved": "37%"}, "dielectric constant κ": {"bar": "missed, with an error in a change of 23%, against a bar of 15% and 40% for predicting no change", "least_change_taken_as_resolved": "27%"}, "mean bond length": {"bar": "missed, with an error in a change of 2.7% among films, against a bar of 2% and 22% for predicting no change", "least_change_taken_as_resolved": "4%"}, "mean coordination number": {"bar": "missed, with an error in a change of 13% (15% among films), against a bar of 10% and 69% for predicting no change", "least_change_taken_as_resolved": "17%"}}, "failed": {"refractive index": "an error in a change of 76%, against a bar of 3.5% and 18% for predicting no change"}}, "atoms_in_the_cell": {"C": 21, "Si": 79}, "density_g_per_cm3": 2.414, "youngs_modulus_gpa": 131.948, "mean_coordination": 4.02, "mean_bond_length_angstrom": 2.197, "formation_energy_ev_per_atom": 0.264, "pressure_gpa": -3.549, "bulk_modulus_gpa": 79.219, "shear_modulus_gpa": 53.971, "hse06_gap_between_levels_at_gamma_ev": 0.277, "failures": ["It gave no response to a field. Its gap in r²SCAN is under 0.25 eV, which is too narrow for a finite field."], "structure_from_the_learned_potential": {"cubic_cell_side_angstrom": 11.934, "positions_angstrom": {"C": [[4.03, 3.405, 8.086], [4.899, 5.839, 1.064], [2.323, 6.937, 11.813], [2.28, 4.216, 1.421], [6.129, 1.219, 7.686], [3.968, 0.67, 9.72], [7.148, 10.589, 0.321], [6.836, 4.033, 9.299], [7.688, 1.425, 1.588], [4.39, 3.278, 11.231], [1.737, 4.504, 10.205], [4.56, 0.512, 0.768], [7.242, 4.115, 0.272], [6.814, 1.347, 10.631], [2.322, 1.378, 2.806], [1.765, 1.675, 11.65], [6.541, 4.247, 4.708], [4.452, 5.952, 9.872], [6.347, 10.431, 9.268], [4.976, 3.039, 2.362], [5.245, 8.295, 11.169]], "Si": [[10.03, 9.488, 7.799], [1.523, 5.191, 0.011], [6.662, 6.486, 6.989], [0.63, 0.115, 11.666], [4.423, 6.392, 2.846], [9.114, 3.983, 11.725], [4.296, 8.602, 3.692], [2.219, 5.622, 2.749], [6.25, 5.844, 9.281], [11.657, 11.603, 1.877], [4.19, 6.795, 11.552], [0.298, 5.812, 9.788], [5.112, 3.162, 4.348], [7.846, 6.728, 2.732], [10.6, 5.343, 8.195], [6.764, 10.376, 7.383], [4.188, 1.31, 2.446], [9.59, 7.635, 5.175], [10.375, 0.46, 10.667], [3.043, 1.808, 8.487], [1.152, 1.998, 4.234], [3.596, 4.328, 9.768], [6.564, 0.451, 0.349], [7.883, 0.517, 7.381], [1.636, 7.628, 1.508], [4.145, 6.523, 6.565], [3.73, 7.3, 8.76], [3.671, 1.507, 11.355], [11.169, 7.439, 1.538], [6.821, 3.084, 1.788], [5.184, 0.023, 6.48], [9.509, 3.099, 5.731], [1.312, 2.672, 10.058], [10.02, 10.054, 10.125], [11.235, 2.1, 2.399], [7.706, 0.421, 3.251], [5.561, 0.789, 4.289], [9.998, 3.916, 3.58], [8.003, 8.466, 6.769], [5.652, 9.434, 0.634], [6.958, 7.524, 10.834], [11.047, 5.638, 11.911], [7.721, 9.877, 10.557], [1.496, 2.462, 1.441], [9.435, 1.793, 0.744], [8.488, 1.407, 9.597], [6.452, 8.66, 2.738], [6.281, 3.196, 10.862], [1.731, 7.768, 10.212], [11.36, 3.404, 7.13], [0.93, 7.952, 5.439], [3.736, 10.703, 0.582], [7.746, 4.404, 3.344], [1.844, 10.168, 10.897], [1.044, 11.911, 5.475], [8.817, 3.867, 9.399], [2.837, 11.857, 7.028], [10.763, 11.053, 5.943], [2.708, 9.632, 2.359], [3.264, 8.56, 5.799], [7.348, 4.191, 6.346], [5.783, 0.401, 9.366], [3.169, 10.96, 9.219], [10.34, 9.642, 2.124], [3.589, 4.137, 6.342], [5.933, 3.097, 7.884], [1.286, 3.861, 5.706], [1.62, 11.517, 3.2], [11.119, 2.311, 9.208], [6.144, 6.058, 4.483], [6.768, 5.892, 0.718], [9.084, 0.788, 5.322], [10.554, 6.19, 3.514], [4.846, 9.275, 9.566], [11.049, 7.472, 7.022], [0.76, 5.809, 4.504], [11.012, 9.288, 4.403], [4.145, 4.097, 1.036], [8.009, 10.288, 2.057]]}}, "structure_relaxed_by_dft": {"cubic_cell_side_angstrom": 11.934, "positions_angstrom": {"C": [[4.053, 3.426, 8.076], [4.875, 5.829, 1.089], [2.302, 6.939, 11.823], [2.285, 4.213, 1.423], [6.125, 1.209, 7.677], [3.958, 0.661, 9.703], [7.126, 10.572, 0.335], [6.859, 4.021, 9.277], [7.698, 1.415, 1.574], [4.398, 3.266, 11.216], [1.751, 4.523, 10.187], [4.554, 0.498, 0.761], [7.238, 4.126, 0.256], [6.797, 1.316, 10.62], [2.332, 1.372, 2.815], [1.781, 1.683, 11.648], [6.567, 4.222, 4.664], [4.471, 5.934, 9.898], [6.321, 10.399, 9.264], [4.982, 3.015, 2.344], [5.222, 8.276, 11.164]], "Si": [[10.018, 9.515, 7.832], [1.525, 5.175, 0.007], [6.698, 6.459, 6.981], [0.634, 0.14, 11.651], [4.387, 6.42, 2.848], [9.123, 4.009, 11.73], [4.266, 8.626, 3.685], [2.209, 5.635, 2.749], [6.265, 5.82, 9.313], [11.666, 11.594, 1.859], [4.169, 6.782, 11.571], [0.288, 5.842, 9.78], [5.122, 3.136, 4.329], [7.818, 6.756, 2.746], [10.573, 5.365, 8.203], [6.756, 10.365, 7.376], [4.189, 1.284, 2.443], [9.605, 7.6, 5.145], [10.395, 0.515, 10.69], [3.055, 1.832, 8.486], [1.155, 1.996, 4.234], [3.611, 4.327, 9.762], [6.551, 0.432, 0.337], [7.877, 0.504, 7.398], [1.6, 7.621, 1.513], [4.141, 6.517, 6.574], [3.73, 7.266, 8.778], [3.68, 1.494, 11.344], [11.15, 7.434, 1.563], [6.831, 3.081, 1.777], [5.18, 0.022, 6.475], [9.525, 3.111, 5.758], [1.35, 2.688, 10.043], [9.979, 10.095, 10.164], [11.248, 2.117, 2.387], [7.714, 0.419, 3.257], [5.56, 0.768, 4.277], [10.042, 3.91, 3.6], [8.008, 8.453, 6.74], [5.597, 9.434, 0.616], [6.955, 7.506, 10.845], [11.049, 5.644, 11.927], [7.689, 9.86, 10.562], [1.507, 2.465, 1.437], [9.43, 1.812, 0.712], [8.455, 1.384, 9.608], [6.4, 8.7, 2.732], [6.285, 3.189, 10.842], [1.722, 7.774, 10.206], [11.382, 3.403, 7.138], [0.995, 7.975, 5.485], [3.693, 10.704, 0.548], [7.8, 4.391, 3.312], [1.841, 10.192, 10.848], [1.02, 11.901, 5.468], [8.868, 3.792, 9.419], [2.833, 11.91, 7.0], [10.746, 11.063, 5.967], [2.682, 9.628, 2.336], [3.343, 8.616, 5.831], [7.345, 4.184, 6.322], [5.759, 0.388, 9.357], [3.161, 10.956, 9.157], [10.33, 9.654, 2.162], [3.615, 4.138, 6.337], [5.939, 3.085, 7.872], [1.304, 3.856, 5.709], [1.609, 11.502, 3.205], [11.104, 2.475, 9.284], [6.104, 6.012, 4.443], [6.735, 5.876, 0.736], [9.066, 0.8, 5.351], [10.66, 6.179, 3.566], [4.814, 9.24, 9.533], [11.078, 7.494, 7.037], [0.814, 5.83, 4.565], [11.017, 9.287, 4.437], [4.146, 4.077, 1.026], [8.002, 10.289, 2.068]]}}, "run_times": ["melt and quenches on learned NEPs in LAMMPS, and an anneal on PET-MAD-S 1.6, 6 runs (100 atoms): 2,716 to 4,899 s each on 4 vCPUs (AMD EPYC).", "r²SCAN+rVV10 relaxation in VASP, 6 runs (100 atoms): 357 to 1,135 s each on 16 vCPUs (AMD EPYC, Intel Xeon).", "r²SCAN response to a field in VASP, with no result, 2 runs: 71 to 100 s each on 16 vCPUs (AMD EPYC).", "r²SCAN+rVV10 elastic constants in VASP, 6 runs (100 atoms): 711 to 1,184 s each on 16 vCPUs (AMD EPYC, Intel Xeon).", "HSE06 levels in VASP, 4 runs (100 atoms): 75 to 104 s each on 16 vCPUs (AMD EPYC).", "r²SCAN optical spectrum in VASP, 4 runs (100 atoms): 387 to 785 s each on 16 vCPUs (AMD EPYC, Intel Xeon).", "r²SCAN response to a field in VASP, 2 runs (100 atoms): 1,871 to 2,325 s each on 16 vCPUs (AMD EPYC).", "r²SCAN+rVV10 force constants in VASP, 2 runs (100 atoms): 683 to 717 s each on 16 vCPUs (AMD EPYC)."]}